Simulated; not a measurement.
{"reaction": "GeCl4(SMe2) → GeCl4 + Me2S", "what": "Loss of SMe2 from tetrachloro(dimethyl sulfide)germanium as a neutral molecule, in the gas", "ligands": {"SMe2": "dimethyl sulfide"}, "about": "Each species is calculated as one uncharged molecule in vacuum, in its lowest form found, whatever its form in a real solid, liquid or vapour. Molecules are chosen to fill series, and some have never been made.", "series": ["Loss of SMe2 from MCl4(SMe2) as a neutral molecule, in the gas", "Loss of L from GeCl4L as a neutral molecule, in the gas"], "method": {"program": "The DFT code, in Gaussian basis sets, with all electrons and scalar relativity (X2C).", "structures": "Shapes, conformers and spins were searched with the learned potential OrbMol-v2. The lowest few of each spin were then relaxed in PBE0-D3(BJ), which also gave the harmonic vibrations. That used x2c-TZVPPall on C and H, and the energies' basis on other atoms.", "energies": "Single points on those structures, each with a search for lower electronic states, in x2c-TZVPPall (quadruple zeta from K on) with added diffuse functions, and with no counterpoise correction. Open shells are unrestricted, and so is a singlet where that lowers it. Each species has the spin that is lowest in ωB97M-V, which is the main method. ωB97M(2) is a double hybrid.", "CCSD(T)": "On restricted Hartree–Fock orbitals, in x2c-TZVPPall, plus MP2's change on going to x2c-QZVPPall with added diffuse functions. Hf to Hg instead have cc-pwCVTZ-PP and cc-pwCVQZ-PP, with core potentials. The valence is correlated, with any shells just under it, and the rest is frozen. It isn't extrapolated to a complete basis.", "thermal_terms": "An ideal gas at 1 bar, of rigid rotors with PBE0-D3(BJ)'s unscaled harmonic vibrations. The entropy of modes under about 100 cm⁻¹ is damped by Grimme's formula. Only one conformer counts, so entropies and free energies of floppy molecules are rough. All the methods share these terms, and the spin–orbit shift.", "charges_and_bond_orders": "Intrinsic charges and spin populations come from the DFT code's own form of intrinsic atomic orbitals, and bond orders are Wiberg–Mayer indices in similar orbitals.", "spin_orbit_coupling": "Only degenerate radicals' first-order lowering is counted, from their PBE0 orbitals, or for a free atom from the DFT code's built-in PBE atom."}, "check_against_measurements": "This reaction counts as unchecked, as the check had too few cases like it. On 25 measured binding enthalpies of neutral ligands (mostly CO on transition metals, and amines and ethers on group 13), ωB97M-V is off by a mean of 13 kJ/mol (12%), and misses the marks that were set beforehand.", "check_of_the_search": "Of 139 random reactions that were searched again, with 2.5 times the effort and other random starts, 0 of 263 species and 2 of 32 saddles came out over 4 kJ/mol lower. The largest fall in a barrier was 41 kJ/mol (13%). The reaction enthalpies moved by a mean of 0.1 kJ/mol (0.04%). That leaves out 1 whose repeat hadn't ended.", "products_less_reactants": {"enthalpy_at_298_K_kJ_per_mol": {"ωB97M-V": 14.6, "PBE0-D3(BJ)": 14.6, "r²SCAN-D4": 11.6, "ωB97M(2)": 12.5, "CCSD(T)": 12.3}, "agreement": "The 5 values agree on its sign. They span 3 kJ/mol, or 21% of ωB97M-V's.", "its_parts_kJ_per_mol": {"ωB97M-V electronic energy": 19.7, "spin–orbit shift": 0.0, "PBE0-D3(BJ) zero-point energy": -2.2, "heating to 298 K": -3.0}, "PBE0-D3(BJ)_entropy_at_298_K_J_per_mol_K": 129, "ωB97M-V_Gibbs_energy_at_1_bar_kJ_per_mol": {"298 K": -24, "500 K": -54, "700 K": -85}, "D3(BJ)_dispersion's_part_of_PBE0's_value_kJ_per_mol": 16.3}, "the_broken_bond_in_PBE0-D3(BJ)": {"ligand": "SMe2", "binds": "not bonded to the centre", "distances_Å": {"Ge–S": 3.645}, "bond_order": 0.03, "ligand's_intrinsic_charge_e": 0.01, "ligand's_Bader_charge_e": 0.02, "electronic_energy_to_part_the_unrelaxed_fragments_kJ_per_mol": 22, "their_relaxation_afterwards_kJ_per_mol": {"the rest": -2, "the ligand": 0}}, "ceilings_on_the_rate": {"method": "A rough ceiling, as no path was searched: the equilibrium constant, times the rate at which the two products would rejoin if every collision of hard spheres 5 Å across did so, and at most kT/h. A barrier to rejoining, a change of spin or the need to line up makes the real rate lower, perhaps by powers of ten. It's the forward rate alone, in the high-pressure limit, so a small molecule at a reactor's pressure can be far slower, and a surface far faster. The rates aren't checked against measurements, and an error of 10 kJ/mol changes one 8-fold at 300 °C. The methods share their entropies, whose error can be tenfold too, and isn't in the spread.", "200 °C": "In every method it's at the cap that kT/h sets, 10^13.0 per s, so the energies don't limit it.", "300 °C": "In every method it's at the cap that kT/h sets, 10^13.1 per s, so the energies don't limit it.", "400 °C": "In every method it's at the cap that kT/h sets, 10^13.1 per s, so the energies don't limit it."}, "species": [{"species": "GeCl4(SMe2)", "name": "tetrachloro(dimethyl sulfide)germanium", "formula": "C2H6Cl4GeS", "spin": "singlet", "starts_relaxed": {"by the learned potential": 40, "by DFT, until clearly higher": 4}, "in_PBE0-D3(BJ)": {"bonds_to_the_centre": [{"ligand": "Cl", "count": 2, "distances_Å": {"Ge–Cl": 2.123}, "bond_order": 0.88, "relaxed_force_constant_N_per_m": 258, "ligand's_intrinsic_charge_e": -0.27}, {"ligand": "Cl", "count": 2, "distances_Å": {"Ge–Cl": 2.113}, "bond_order": 0.9, "relaxed_force_constant_N_per_m": 269, "ligand's_intrinsic_charge_e": -0.25}, {"ligand": "SMe2", "count": 1, "binds": "not bonded to the centre", "distances_Å": {"Ge–S": 3.645}, "bond_order": 0.03, "ligand's_intrinsic_charge_e": 0.01}], "angles_degrees": {"Cl–Ge–Cl": [107, 111, 113]}, "centre's_charge_e": {"intrinsic": 1.03, "Bader": 1.99}, "dipole_moment_D": 1.9, "highest_filled_level_eV": -6.46, "orbital_gap_eV": 4.04, "zero_point_energy_kJ_per_mol": 216.0, "entropy_at_298_K_J_per_mol_K": 502, "strongest_harmonic_infrared_bands_[cm⁻¹,km/mol]": [[167, 27], [441, 103], [455, 140], [1465, 28], [3049, 49]], "atoms_Å": "Ge 0.000 0.000 0.000; Cl -0.228 0.766 -1.966; Cl -1.949 -0.349 0.754; Cl 1.007 1.475 1.128; Cl 1.101 -1.796 -0.154; C -0.639 -0.189 4.290; S 0.435 -1.300 3.378; C -0.607 -2.759 3.331; H -1.584 -0.048 3.763; H -0.127 0.770 4.355; H -0.826 -0.561 5.298; H -0.796 -3.141 4.335; H -1.552 -2.543 2.831; H -0.073 -3.517 2.759"}}, {"species": "GeCl4", "name": "germanium tetrachloride", "formula": "Cl4Ge", "spin": "singlet", "starts_relaxed": {"by the learned potential": 16, "by DFT, until clearly higher": 3}, "in_PBE0-D3(BJ)": {"bonds_to_the_centre": [{"ligand": "Cl", "count": 4, "distances_Å": {"Ge–Cl": 2.113}, "bond_order": 0.9, "relaxed_force_constant_N_per_m": 276, "ligand's_intrinsic_charge_e": -0.26}], "angles_degrees": {"Cl–Ge–Cl": [109, 110]}, "centre's_charge_e": {"intrinsic": 1.03, "Bader": 1.99}, "dipole_moment_D": 0.0, "highest_filled_level_eV": -9.67, "orbital_gap_eV": 7.15, "zero_point_energy_kJ_per_mol": 15.0, "entropy_at_298_K_J_per_mol_K": 348, "strongest_harmonic_infrared_bands_[cm⁻¹,km/mol]": [[167, 23], [456, 248]], "atoms_Å": "Ge 0.000 0.000 0.000; Cl -0.201 1.581 -1.387; Cl -1.105 0.449 1.744; Cl 2.038 -0.244 0.501; Cl -0.732 -1.786 -0.858"}}, {"species": "Me2S", "name": "dimethyl sulfide", "formula": "C2H6S", "smiles": "CSC", "spin": "singlet"}], "notes_on_the_results": {"remarks": ["In the lowest form found, SMe2 is only loosely held, over 1.3 times the sum of the covalent radii from the centre."]}, "run_times": ["search over shapes, conformers and spins, with the learned potential OrbMol-v2, 3 runs (5 to 14 atoms): 14 to 97 s each on 4 vCPUs (AMD EPYC).", "PBE0-D3(BJ) relaxations and vibrations, in the DFT code (14 atoms): 214 s on 8 vCPUs (AMD EPYC).", "single points in four functionals, with PBE0's charges and bond orders, in the DFT code (14 atoms): 64 s on 8 vCPUs (AMD EPYC).", "PBE0-D3(BJ) relaxations and vibrations, in the DFT code, 2 runs (5 to 9 atoms): 12 to 120 s each on 4 vCPUs (AMD EPYC).", "single points in four functionals, with PBE0's charges and bond orders, in the DFT code, 2 runs (5 to 9 atoms): 26 to 29 s each on 4 vCPUs (AMD EPYC).", "CCSD(T) in a triple-zeta basis, and MP2 in a quadruple-zeta one, in the DFT code (14 atoms): 385 s on 16 vCPUs (AMD EPYC).", "CCSD(T) in a triple-zeta basis, and MP2 in a quadruple-zeta one, in the DFT code, 2 runs (5 to 9 atoms): 10 to 21 s each on 8 vCPUs (AMD EPYC).", "PBE0-D3(BJ) single points of the two unrelaxed fragments, in the DFT code (5 atoms): 6 s on 4 vCPUs (AMD EPYC)."]}